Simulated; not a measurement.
{"formula": "C11H8Cl2N2O2", "space_group": "P-1", "property": "band gap", "method": {"name": "HSE06, without phonons or spin–orbit coupling, but for the values that name the coupling", "program": "dft", "known_error": ""}, "notes": ["Coordinates of k are in the reciprocal axes of the conventional cell."], "values": {"band_gap_eV": 3.53, "gap_type": "indirect", "valence_top_at": "zone-boundary point k = (0.5, 0, 0)", "conduction_bottom_at": "zone-boundary point k = (0, 0, 0.5)", "least_direct_gap_eV": 3.62, "least_direct_gap_at": "zone-boundary point k = (0, 0, 0.5)", "band_gap_with_spin_orbit_eV": 3.53}, "structure": {"cell": {"a": 4.064, "b": 10.158, "c": 13.163, "alpha": 88.31, "beta": 85.98, "gamma": 87.82}, "sites": [["C", "2i", 0.0726, 0.1677, 0.048], ["C", "2i", 0.0868, 0.8348, 0.7706], ["C", "2i", 0.0876, 0.1106, 0.1444], ["C", "2i", 0.1204, 0.7179, 0.9632], ["C", "2i", 0.1946, 0.7433, 0.5464], ["C", "2i", 0.2742, 0.8692, 0.5965], ["C", "2i", 0.2843, 0.7216, 0.7846], ["C", "2i", 0.3003, 0.6625, 0.8808], ["C", "2i", 0.2786, 0.2411, 0.6703], ["C", "2i", 0.388, 0.6084, 0.399], ["C", "2i", 0.3957, 0.3691, 0.6834], ["H", "2i", 0.1026, 0.1869, 0.7188], ["H", "2i", 0.2103, 0.1236, 0.9836], ["H", "2i", 0.257, 0.9525, 0.5429], ["H", "2i", 0.2361, 0.5264, 0.422], ["H", "2i", 0.3268, 0.4346, 0.7448], ["H", "2i", 0.4303, 0.679, 0.721], ["H", "2i", 0.4553, 0.575, 0.892], ["H", "2i", 0.5291, 0.8629, 0.6189], ["O", "2i", 0.0107, 0.3326, 0.4196], ["O", "2i", 0.0489, 0.8987, 0.68], ["N", "2i", 0.384, 0.7192, 0.4562], ["N", "2i", 0.4096, 0.1879, 0.586], ["Cl", "2i", 0.1408, 0.6445, 0.0837], ["Cl", "2i", 0.3189, 0.9661, 0.1607]], "relaxed_in": "r²SCAN+rVV10", "starting_structure": "a measured one from the Crystallography Open Database"}, "ground_state": {"method": "r²SCAN+rVV10", "program": "dft", "energy_above_hull_meV_per_atom": 370, "band_gap_eV": 2.63, "magnetic_order": "none"}, "notes_on_the_results": {"notes": ["Spin–orbit coupling doesn't change the gap in r²SCAN on this structure, and so is taken not to change HSE06's.", "The remaining notes are on the crystal's structure and ground state.", "Its volume ends 7% smaller than in the measured structure from which it began. The calculation leaves out thermal and zero-point expansion."]}, "run_times": {"this_property": ["HSE06 single point with band energies (50 atoms, 20 k-points, bands at 4 k-points): 34 s on 32 vCPUs (Intel Xeon).", "r²SCAN single point, 2 runs (50 atoms): 6 s (20 k-points) and 10 s (80 k-points) on 16 vCPUs (AMD EPYC).", "r²SCAN single point with band energies, 2 runs (50 atoms, 20 k-points): 10 s (bands at 53 k-points) and 12 s (bands at 14 k-points) on 16 vCPUs.", "r²SCAN+SOC single point with band energies (50 atoms, 20 k-points, with a search for the band edges over many further k-points): 17 s on 16 vCPUs (AMD EPYC).", "Together these used 33 vCPU-minutes.", "Of these, the runs added for a study of the band edges with spin–orbit coupling (methods run: r²SCAN, r²SCAN+SOC) used 15 vCPU-minutes.", "A calculation may also rest on runs that weren't added for it."]}}